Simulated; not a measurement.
{"formula": "SmIrSb", "space_group": "Pnma", "property": "Mössbauer parameters", "of": {"nucleus": "121Sb"}, "method": {"name": "r²SCAN", "program": "our DFT code", "known_error": "In our tests its isomer shifts missed 16 measured ones by 0.5 mm/s on average, and its quadrupole couplings missed 83 measured ones of various elements, three of them Sb's, by 10% in the median."}, "notes": ["The parameters are for atoms at rest. Velocities are for the γ ray of 37.13 keV. The coupling is eQVzz, for the ground level's tabulated quadrupole moment Q of −543 mb (Stone, IAEA, INDC(NDS)-0833, 2021).", "The isomer shift is against InSb, from the density at the nucleus by a straight line that is fitted to the measured shifts of 16 sites. In our tests that line put InSb itself at +0.47 mm/s, and not at zero. How well it ranks similar crystals hasn't been tested. Any hyperfine field from the 4f moments of Sm is left out.", "Spin–orbit coupling is left out, which can move the gradients at and beside Ir and Sb. In our tests it moved some heavy elements' by next to nothing, and Bi's in Bi₂Se₃ by over half.", "The remaining notes are on the crystal's structure and ground state.", "Sm is calculated as trivalent, with its 4f electrons held in the core, so their moment and levels are left out. Its PAW file is pslibrary's, regenerated with an added f projector that was set by agreement with VASP.", "The ground state's values with spin–orbit coupling are our DFT code's without it, plus the changes that VASP finds in r²SCAN, since our DFT code can't add it with our PAW files that hold 4f electrons in the core."], "structure": {"cell": {"a": 7.311, "b": 4.547, "c": 7.912}, "sites": [["Sm", "4c", 0.0139, 0.25, 0.193], ["Ir", "4c", 0.2958, 0.25, 0.9112], ["Sb", "4c", 0.1773, 0.25, 0.588]], "relaxed_in": "r²SCAN", "starting_structure": "a calculated one from the Materials Project"}, "values": {"sites": {"Sb": {"isomer_shift_mm_per_s": 2.23, "quadrupole_coupling_mm_per_s": -2.61, "Vzz_1e21_V_per_m2": 5.94, "asymmetry": 0.2, "Vzz_axis": "at 80° to its shortest bond (to Ir)"}}}, "ground_state": {"method": "r²SCAN", "program": "our DFT code", "energy_above_hull_meV_per_atom": 0, "magnetic_order_without_4f_moments": "none"}, "notes_on_the_results": {"notes": ["By Löwdin's projections, Sb's valence shell holds 1.50 s and 3.54 p electrons, of which the p orbital along the axis of Vzz holds 1.16 electrons, and the two across it 1.19 each on average. These counts move charge from anions to cations, so they compare only between sites with like neighbours, and to about 0.03 electron. In our tests an imbalance of under 0.2 electron followed the gradient poorly. In a few test crystals an s electron was worth about −19 mm/s of shift, and a p electron +1."]}, "run_times": {"this_property": ["Our DFT code, r²SCAN single point with electric field gradients (12 atoms, 672 k-points): 17 s on 16 vCPUs (AMD EPYC).", "Our DFT code, r²SCAN single point with electric field gradients (12 atoms, 320 k-points): 29 s on 4 vCPUs (AMD EPYC).", "Our DFT code, r²SCAN single point (12 atoms, 320 k-points): 38 s on 4 vCPUs (AMD EPYC).", "Together these used 9.0 vCPU-minutes."]}}